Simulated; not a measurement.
{"formula": "CsAgHfTe3", "space_group": "P2_1/m", "property": "point defect", "of": {"defect": "Al on Hf's site"}, "method": {"name": "r²SCAN+rVV10 supercell at one k-point, searched from several starting structures in PBEsol, corrected for its size, and set against HSE06's band edges", "program": "VASP 6.6.1, with our DFT code for the band edges and the permittivity, and pydefect 0.10.1 for the correction", "known_error": "Twenty-four acceptors' levels were 0.26 eV from measured ones on average, and mostly too deep; formation energies were 0.5 eV off for Schottky and Frenkel pairs, nearly all in halides, and a like calculation of neutral oxygen vacancies was 0.8 eV off."}, "notes": ["Only the nearest neighbours are listed, so longer bonds may be left out.", "The remaining notes are on the crystal's structure and ground state.", "r²SCAN+rVV10 puts Cu's and Ag's filled d levels too high, so such a compound's gap is typically 0.6 to 1.1 eV too narrow, and can close.", "With spin–orbit coupling a gap in r²SCAN+rVV10 is usually too narrow, so it needn't be nearer the real one than the gap without."], "caution": "Some of these results are doubtful; see the notes after them.", "values": {"host_band_gap_eV": 0.77, "stable_charges": [0, -1], "transition_levels": [{"charges": "0/-1", "above_valence_band_eV": 0.03, "below_conduction_band_eV": 0.74, "kind": "shallow acceptor"}], "formation_energy_with_fermi_level_at_valence_band_top_eV": {"0": 0.89, "-1": 0.92}, "formation_energy_with_fermi_level_in_mid_gap_eV": 0.54, "growth_for_these_energies": {"favours_the_defect": "most", "chemical_potentials_from_elements_at_0_K_eV": {"Al": -1.44, "Hf": -2.89}, "in_equilibrium_with": ["solid HfTe₂ from the Materials Project", "solid HfTe₅ from the Materials Project", "solid CsAg₅Te₃ from the Materials Project", "solid CsAlTe₂ from Alexandria"]}}, "structure": {"cell": {"a": 9.495, "b": 4.231, "c": 10.968, "beta": 113.51}, "sites": [["Cs", "2e", 0.2496, 0.25, 0.2774], ["Ag", "2e", 0.0723, 0.25, 0.6004], ["Hf", "2e", 0.6935, 0.25, 0.1632], ["Te", "2e", 0.1119, 0.25, 0.8663], ["Te", "2e", 0.5338, 0.25, 0.8705], ["Te", "2e", 0.7472, 0.25, 0.4348]], "relaxed_in": "r²SCAN+rVV10", "starting_structure": "a calculated one, made by putting other elements into a structure from the Materials Project or the Crystallography Open Database and relaxing it with the learned potential PET-OMat"}, "ground_state": {"method": "r²SCAN+rVV10", "program": "our DFT code", "energy_above_hull_meV_per_atom": 0, "magnetic_order": "none"}, "notes_on_the_results": {"notes": ["Charges from +3 to −1 were calculated, in a supercell of 48 atoms whose images lie 11.3 Å apart. There, at one mean-value k-point, away from Γ, VASP relaxed 14 defect structures with PBEsol, and then, with r²SCAN+rVV10, the best at each charge that the defect held. A relaxation stops, often at its first step in the second functional, once it is predicted to gain under 4 meV more in the first or 8 meV in the second, and that gain is counted. One that runs out of steps may have up to 50 meV left. The size correction (after Kumagai and Oba) uses a static permittivity of 8 to 24 by axis, from our DFT code's perturbation theory with r²SCAN. That functional gives this crystal a direct gap of only 0.49 eV, so the permittivity is a rough one, from a coarse k-mesh that avoids the points of high symmetry.", "Aligned by the mean electrostatic potential, HSE06's valence-band top lies 0.19 eV below r²SCAN+rVV10's, and its conduction-band bottom 0.15 eV above r²SCAN+rVV10's, whose gap is 0.43 eV with the supercell's settings. These values leave out spin–orbit coupling, which narrows the ground state's gap by 0.13 eV. Unless it is said below, a deep level stays put while those edges move, so its depth changes by that edge's shift.", "The level (0/−1) is shallow: no deeper state of its hole was found by a search that began in PBEsol, and a hydrogen-like model with a calculated band mass of 0.41 free-electron masses binds it by roughly 0.031 eV.", "At a charge of −1, it has 6 Te at 2.73 to 2.92 Å, where Hf had 6 Te at 2.81 to 2.95 Å and 2 Ag at 3.40 Å (of which 2 Ag are now 3.69 Å away).", "With the Fermi level at the valence-band top, the formation energy is 1.49 eV at a charge of +1. By these runs that charge is never stable, and in a larger cell the defect may not keep it."]}, "run_times": {"this_property": ["Our DFT code, r²SCAN single point (12 atoms, 24 k-points): 13 s on 4 vCPUs (Intel Xeon).", "Our DFT code, r²SCAN single point (12 atoms, 120 k-points): 12 s on 16 vCPUs (Intel Xeon).", "Our DFT code, r²SCAN single point with band energies (12 atoms, 60 k-points, bands at 118 k-points): 37 s on 16 vCPUs (Intel Xeon).", "Our DFT code, r²SCAN single point with band energies, 2 runs (12 atoms): 26 s (48 k-points, bands at 4 k-points) and 41 s (60 k-points, bands at 21 k-points) on 4 vCPUs (Intel Xeon).", "Our DFT code, HSE06 single point, 2 runs (12 atoms, 48 k-points): 2.1 to 2.3 min each on 32 vCPUs (Intel Xeon).", "Our DFT code, r²SCAN DFPT permittivity and Born charges with their ground state (12 atoms, 30 k-points): 3.0 min on 16 vCPUs (AMD EPYC).", "Our DFT code, r²SCAN DFPT Γ-point phonons with their ground state (12 atoms, 30 k-points): 29 min on 16 vCPUs (Intel Xeon).", "pydefect, finite-size charge corrections, 15 runs: 2 to 4 s each on 4 vCPUs (Intel Xeon), summing to 35 s.", "Its runs, timed or not, include those on the perfect crystal, and any on an element, but not those behind its hull of competing phases."]}}